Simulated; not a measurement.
{"material": "Sc(0001) on O-ended PtCoO₂(01−11) (delafossite structure)", "family": "metal films on ceramics with which they would react", "design": {"metal": "Sc(0001)", "substrate": "PtCoO2(01-11):O"}, "interface": "Sc(0001) on O-ended PtCoO₂(01−11) (delafossite structure)", "metal_structure": "hcp", "model": "A clean film on a clean face, at 0 K. It is strained to a common cell with at least six of its atoms to a layer, and never to a smaller one or a multiple of that, even where the two lattices match, so it usually meets the face at many different sites. The work of adhesion is the work to part them, or twice the metal's surface energy if that is less. The contact angle follows from it by the Young–Dupré equation.", "method": "r²SCAN+rVV10 with PAW at 450 eV, in the DFT code. The learned potential PET-MAD searched for the face's reconstruction and the film's placing, and DFT relaxed the lowest that it found, with the ceramic's lower half held and the film's outer layers rigid. There is no dipole correction. Each material's crystal and surface energy, and an insulator's band edges, were calculated once beforehand, and aren't among this design's timed runs.", "check_against_measurements": {"summary": "This method failed its check. On 45 pairs that would react, changes in the work of adhesion were 1.3 J/m² from those of liquid drops, mostly read at second hand, where 0.45 was allowed and predicting none gives 0.94. Under half of the large changes had the right sign. The drops' works were divided by 0.78, for temperature. A real drop lies on the products of its reaction, while this film lies on the unreacted crystal. The angle was not scored, and the height and any barrier are unchecked.", "properties": {}}, "known_limit": "There is no Hubbard U, and no spin unless the metal is a magnet, so the oxide's metal ions at the cut face may be poorly described.", "warnings": ["This face's ending names its highest atoms, or an ionic crystal's highest cation, which needn't make up its whole outer plane."], "work_of_adhesion_J_per_m2": 3.0, "work_to_part_J_per_m2": 5.2, "work_to_part_before_sides_relax_J_per_m2": 6.16, "work_to_part_by_PET_MAD_J_per_m2": 4.7, "given_back_as_sides_relax_J_per_m2": {"film": 0.31, "ceramic": 0.65}, "contact_angle_degrees": 0, "metal_surface_energy_J_per_m2": 1.5, "ceramic_surface_energy_mean_of_both_faces_J_per_m2": 2.37, "first_layer_above_highest_ceramic_atom_angstrom": 0.88, "first_layer_to_nearest_ceramic_atom": {"Sc–Co": {"least_angstrom": 2.31, "mean_angstrom": 2.99, "film_atoms": 11, "film_atoms_near_the_least": 5, "near_means_within_angstrom": 0.35}, "Sc–O": {"least_angstrom": 1.99, "mean_angstrom": 2.36, "film_atoms": 11, "film_atoms_near_the_least": 7, "near_means_within_angstrom": 0.35}, "Sc–Pt": {"least_angstrom": 2.55, "mean_angstrom": 2.92, "film_atoms": 11, "film_atoms_near_the_least": 7, "near_means_within_angstrom": 0.35}}, "in_the_top_angstrom_of_a_cell_of_the_bare_face": "3 O, 1 Pt and 1 Co", "area_angstrom2": 100.8, "film_principal_strains": [0.0195, -0.0576], "angle_as_laid_between_film_shortest_in_plane_bond_and_face_shortest_repeat_degrees": 29.0, "k_mesh": [5, 2, 1], "crystals": ["PtCoO₂ is indexed in R-3m, with a = 2.811 Å, c = 17.763 Å, as DFT relaxed it. It started from the Materials Project's entry mp-19210, which PET-MAD relaxed first."], "structure_relaxed_by_PET_MAD": {"cell_angstrom": [[0.439, -5.606, 0.0], [17.765, 2.803, 0.0], [0.0, 0.0, 28.699]], "elements": ["Co", "Co", "O", "O", "Pt", "Pt", "O", "O", "Co", "Co", "O", "O", "Pt", "Pt", "O", "O", "Co", "Co", "O", "O", "Pt", "Pt", "O", "O", "Co", "Co", "O", "O", "Pt", "Pt", "O", "O", "Co", "Co", "O", "O", "Pt", "Pt", "O", "O", "Co", "Co", "O", "O", "Pt", "Pt", "O", "O", "Co", "Co", "O", "O", "Pt", "Pt", "O", "O", "Co", "Co", "O", "O", "Pt", "Pt", "O", "O", "Co", "Co", "O", "O", "Pt", "Pt", "O", "O", "Co", "Co", "O", "O", "Pt", "Pt", "O", "O", "Co", "Co", "O", "O", "Pt", "Pt", "O", "O", "Sc", "Sc", "Sc", "Sc", "Sc", "Sc", "Sc", "Sc", "Sc", "Sc", "Sc", "Sc", "Sc", "Sc", "Sc", "Sc", "Sc", "Sc", "Sc", "Sc", "Sc", "Sc", "Sc", "Sc", "Sc", "Sc", "Sc", "Sc", "Sc", "Sc", "Sc", "Sc", "Sc", "Sc", "Sc", "Sc", "Sc", "Sc", "Sc", "Sc", "Sc", "Sc", "Sc", "Sc"], "positions_angstrom": [[9.431, -3.489, 5.5], [9.211, -0.686, 5.5], [14.099, 1.105, 5.539], [14.318, -1.698, 5.539], [12.17, 0.954, 5.855], [12.39, -1.849, 5.855], [10.164, 0.798, 6.032], [10.384, -2.005, 6.032], [15.411, -3.022, 6.208], [15.191, -0.22, 6.208], [2.602, -4.026, 6.358], [2.383, -1.223, 6.358], [0.674, -4.178, 6.679], [0.455, -1.375, 6.679], [16.217, 1.271, 6.847], [16.437, -1.532, 6.847], [3.262, 0.256, 7.014], [3.482, -2.547, 7.014], [8.669, -3.55, 7.162], [8.45, -0.747, 7.162], [6.712, -3.704, 7.443], [6.492, -0.901, 7.443], [4.732, -3.859, 7.647], [4.512, -1.056, 7.647], [9.426, 0.739, 7.807], [9.646, -2.063, 7.807], [14.764, -3.073, 7.95], [14.544, -0.27, 7.95], [12.799, -3.226, 8.217], [12.579, -0.424, 8.217], [10.829, -3.38, 8.471], [10.61, -0.578, 8.471], [15.505, 1.216, 8.6], [15.725, -1.587, 8.6], [2.624, 0.206, 8.758], [2.844, -2.597, 8.758], [0.658, 0.052, 9.023], [0.878, -2.751, 9.023], [16.894, -2.905, 9.287], [16.674, -0.103, 9.287], [4.023, -3.915, 9.418], [3.803, -1.112, 9.418], [8.696, 0.682, 9.549], [8.916, -2.121, 9.549], [6.727, 0.527, 9.82], [6.947, -2.275, 9.82], [4.75, 0.367, 10.13], [4.967, -2.428, 10.132], [10.102, -3.441, 10.241], [9.89, -0.632, 10.236], [14.752, 1.16, 10.338], [14.978, -1.644, 10.344], [12.772, 1.006, 10.583], [13.004, -1.796, 10.588], [10.832, 0.851, 10.918], [11.06, -1.951, 10.874], [16.152, -2.968, 11.006], [15.929, -0.153, 11.004], [3.309, -3.991, 11.194], [3.085, -1.188, 11.191], [1.309, -4.136, 11.366], [1.084, -1.336, 11.354], [16.897, 1.324, 11.636], [17.114, -1.476, 11.63], [4.035, 0.27, 11.905], [4.247, -2.49, 11.909], [9.37, -3.51, 12.042], [9.18, -0.698, 12.017], [7.39, -3.623, 12.353], [7.226, -0.814, 12.267], [5.432, -3.805, 12.554], [5.269, -1.027, 12.676], [10.006, 0.768, 12.826], [10.246, -2.038, 12.775], [15.339, -3.037, 12.759], [15.109, -0.205, 12.755], [13.359, -3.17, 13.072], [13.135, -0.342, 13.086], [11.376, -3.29, 13.572], [11.124, -0.586, 13.725], [16.019, 1.256, 13.53], [16.211, -1.546, 13.433], [3.193, 0.133, 13.659], [3.47, -2.63, 13.72], [1.18, 0.092, 13.806], [1.417, -2.792, 13.814], [17.375, -2.817, 14.249], [17.168, -0.112, 14.249], [18.054, -4.216, 15.672], [16.791, -7.122, 15.78], [21.297, -4.056, 15.199], [20.044, -6.92, 16.039], [24.473, -4.238, 14.565], [22.98, -6.856, 14.444], [27.688, -4.19, 15.047], [26.486, -7.128, 14.756], [31.009, -4.49, 15.285], [29.41, -1.735, 15.136], [32.481, -1.607, 15.211], [19.465, -5.115, 18.221], [18.083, -7.96, 18.258], [22.695, -5.341, 17.784], [21.435, -8.146, 18.185], [25.944, -5.235, 17.617], [24.091, -2.463, 17.393], [29.216, -5.25, 17.861], [27.402, -2.443, 17.699], [32.533, -5.255, 17.979], [30.729, -2.475, 17.91], [16.195, -5.155, 18.109], [17.826, -4.303, 20.607], [16.411, -7.106, 20.607], [21.096, -4.303, 20.607], [19.681, -7.106, 20.607], [24.366, -4.303, 20.607], [22.951, -7.106, 20.607], [27.636, -4.303, 20.607], [26.221, -7.106, 20.607], [30.906, -4.303, 20.607], [29.051, -1.5, 20.607], [32.321, -1.5, 20.607], [19.535, -5.237, 23.199], [18.12, -8.04, 23.199], [22.805, -5.237, 23.199], [21.389, -8.04, 23.199], [26.074, -5.237, 23.199], [24.22, -2.435, 23.199], [29.344, -5.237, 23.199], [27.49, -2.435, 23.199], [32.614, -5.237, 23.199], [30.76, -2.435, 23.199], [16.265, -5.237, 23.199]]}, "structure_relaxed_by_DFT": {"cell_angstrom": [[0.439, -5.606, 0.0], [17.765, 2.803, 0.0], [0.0, 0.0, 28.699]], "elements": ["Co", "Co", "O", "O", "Pt", "Pt", "O", "O", "Co", "Co", "O", "O", "Pt", "Pt", "O", "O", "Co", "Co", "O", "O", "Pt", "Pt", "O", "O", "Co", "Co", "O", "O", "Pt", "Pt", "O", "O", "Co", "Co", "O", "O", "Pt", "Pt", "O", "O", "Co", "Co", "O", "O", "Pt", "Pt", "O", "O", "Co", "Co", "O", "O", "Pt", "Pt", "O", "O", "Co", "Co", "O", "O", "Pt", "Pt", "O", "O", "Co", "Co", "O", "O", "Pt", "Pt", "O", "O", "Co", "Co", "O", "O", "Pt", "Pt", "O", "O", "Co", "Co", "O", "O", "Pt", "Pt", "O", "O", "Sc", "Sc", "Sc", "Sc", "Sc", "Sc", "Sc", "Sc", "Sc", "Sc", "Sc", "Sc", "Sc", "Sc", "Sc", "Sc", "Sc", "Sc", "Sc", "Sc", "Sc", "Sc", "Sc", "Sc", "Sc", "Sc", "Sc", "Sc", "Sc", "Sc", "Sc", "Sc", "Sc", "Sc", "Sc", "Sc", "Sc", "Sc", "Sc", "Sc", "Sc", "Sc", "Sc", "Sc"], "positions_angstrom": [[9.431, -3.489, 5.5], [9.211, -0.686, 5.5], [14.099, 1.105, 5.539], [14.318, -1.698, 5.539], [12.17, 0.954, 5.855], [12.39, -1.849, 5.855], [10.164, 0.798, 6.032], [10.384, -2.005, 6.032], [15.411, -3.022, 6.208], [15.191, -0.22, 6.208], [2.602, -4.026, 6.358], [2.383, -1.223, 6.358], [0.674, -4.178, 6.679], [0.455, -1.375, 6.679], [16.217, 1.271, 6.847], [16.437, -1.532, 6.847], [3.262, 0.256, 7.014], [3.482, -2.547, 7.014], [8.669, -3.55, 7.162], [8.45, -0.747, 7.162], [6.712, -3.704, 7.443], [6.492, -0.901, 7.443], [4.732, -3.859, 7.647], [4.512, -1.056, 7.647], [9.426, 0.739, 7.807], [9.646, -2.063, 7.807], [14.764, -3.073, 7.95], [14.544, -0.27, 7.95], [12.799, -3.226, 8.217], [12.579, -0.424, 8.217], [10.829, -3.38, 8.471], [10.61, -0.578, 8.471], [15.505, 1.216, 8.6], [15.725, -1.587, 8.6], [2.624, 0.206, 8.758], [2.844, -2.597, 8.758], [0.658, 0.052, 9.023], [0.878, -2.751, 9.023], [16.894, -2.905, 9.287], [16.674, -0.103, 9.287], [4.023, -3.915, 9.418], [3.803, -1.112, 9.418], [8.696, 0.682, 9.549], [8.916, -2.121, 9.549], [6.727, 0.527, 9.82], [6.947, -2.275, 9.82], [4.754, 0.368, 10.128], [4.972, -2.429, 10.13], [10.104, -3.442, 10.25], [9.892, -0.639, 10.243], [14.746, 1.156, 10.331], [14.974, -1.647, 10.34], [12.763, 1.002, 10.574], [12.995, -1.8, 10.578], [10.826, 0.846, 10.906], [11.059, -1.954, 10.884], [16.146, -2.971, 11.006], [15.924, -0.157, 11.004], [3.297, -3.988, 11.183], [3.078, -1.186, 11.184], [1.298, -4.138, 11.354], [1.076, -1.338, 11.347], [16.889, 1.321, 11.624], [17.107, -1.48, 11.633], [4.019, 0.277, 11.894], [4.237, -2.491, 11.904], [9.366, -3.532, 12.027], [9.183, -0.715, 12.012], [7.373, -3.629, 12.262], [7.228, -0.82, 12.245], [5.414, -3.811, 12.535], [5.246, -1.014, 12.642], [10.002, 0.736, 12.848], [10.19, -2.076, 12.837], [15.325, -3.061, 12.735], [15.096, -0.196, 12.73], [13.332, -3.187, 13.043], [13.113, -0.364, 13.056], [11.368, -3.317, 13.582], [11.127, -0.609, 13.728], [15.999, 1.249, 13.542], [16.132, -1.558, 13.454], [3.177, 0.142, 13.625], [3.466, -2.631, 13.697], [1.154, 0.102, 13.746], [1.391, -2.806, 13.768], [17.35, -2.813, 14.248], [17.139, -0.129, 14.243], [18.063, -4.225, 15.593], [16.8, -7.128, 15.748], [21.288, -4.049, 15.162], [20.041, -6.935, 15.979], [24.405, -4.186, 14.513], [22.996, -6.876, 14.446], [27.625, -4.141, 14.965], [26.502, -7.091, 14.565], [31.0, -4.494, 15.222], [29.4, -1.758, 15.112], [32.457, -1.618, 15.102], [19.454, -5.112, 18.177], [18.091, -7.984, 18.248], [22.699, -5.341, 17.763], [21.445, -8.132, 18.143], [25.931, -5.272, 17.628], [24.079, -2.495, 17.241], [29.195, -5.27, 17.864], [27.375, -2.471, 17.768], [32.493, -5.258, 17.992], [30.688, -2.484, 17.908], [16.169, -5.158, 18.073], [17.862, -4.312, 20.571], [16.447, -7.115, 20.571], [21.132, -4.312, 20.571], [19.717, -7.115, 20.571], [24.402, -4.312, 20.571], [22.987, -7.115, 20.571], [27.672, -4.312, 20.571], [26.257, -7.115, 20.571], [30.942, -4.312, 20.571], [29.087, -1.509, 20.571], [32.357, -1.509, 20.571], [19.57, -5.246, 23.163], [18.155, -8.049, 23.163], [22.84, -5.246, 23.163], [21.425, -8.049, 23.163], [26.11, -5.246, 23.163], [24.256, -2.443, 23.163], [29.38, -5.246, 23.163], [27.526, -2.443, 23.163], [32.65, -5.246, 23.163], [30.795, -2.443, 23.163], [16.301, -5.246, 23.163]]}, "work_of_adhesion_is_capped": "The calculated work to part is larger than the metal's own work of cohesion, so the work of adhesion is the latter. The work to part is the interface's, and a margin of under about 0.1 J/m² doesn't settle which would break first.", "notes_on_the_results": {"warnings": ["By PET-MAD's energies of known phases, these two would react, by 1.70 eV an atom. This is their contact before any new phase has grown."]}, "run_times": ["search of a film's placings with PET-MAD (132 atoms): 163 s on 16 vCPUs (AMD EPYC).", "r²SCAN+rVV10 relaxation of a slab, 5 runs (44 to 132 atoms): 110 to 2,878 s each on 16 vCPUs (AMD EPYC, Intel Xeon)."]}